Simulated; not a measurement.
{"formula": "KMgScS3", "space_group": "P2_1/m", "property": "Bader charges", "method": {"name": "r²SCAN+rVV10, with Bader's analysis of the density", "program": "our DFT code", "known_error": "In our tests on over 100 crystals, our DFT code's and VASP's mean charges of an element differed by 0.01 e in the median, and by about 0.3 e at most, in perchlorates, where our DFT code's match a calculation with all the electrons."}, "notes": ["Sites are numbered by element in the order of the structure's list, and are given only where an element's atoms differ by 0.05 e or more.", "A Bader charge is not an oxidation state: in a salt it's usually smaller, and in an alloy it also counts how the atoms share the space.", "Our own script averages the atoms' charges, and gives any maximum of the density on a bond between two like atoms of a non-metal or metalloid to those atoms.", "The remaining notes are on the crystal's structure and ground state.", "The gap in r²SCAN+rVV10 is typically 20 to 30% too narrow, by our tests."], "values": {"mean_charges_e": {"K": 0.84, "Mg": 1.65, "Sc": 1.88, "S": -1.46}, "charges_of_unlike_sites_e": {"S1": -1.44, "S2": -1.29, "S3": -1.63}, "mean_basin_volumes_Å3": {"K": 21.5, "Mg": 5.7, "Sc": 10.5, "S": 34.6}}, "structure": {"cell": {"a": 8.344, "b": 3.911, "c": 9.393, "beta": 108.13}, "sites": [["K", "2e", 0.2176, 0.25, 0.2366], ["Mg", "2e", 0.09, 0.25, 0.6151], ["Sc", "2e", 0.6667, 0.25, 0.1246], ["S", "2e", 0.1223, 0.25, 0.8736], ["S", "2e", 0.5284, 0.25, 0.8487], ["S", "2e", 0.7883, 0.25, 0.4558]], "relaxed_in": "r²SCAN+rVV10", "starting_structure": "a calculated one from the Open Quantum Materials Database"}, "ground_state": {"method": "r²SCAN+rVV10", "program": "our DFT code", "energy_above_hull_meV_per_atom": 108, "magnetic_order": "none"}, "notes_on_the_results": {"notes": ["The basins leave out 3% of the cell, where the density is under 0.001 electrons per bohr³."]}, "run_times": {"this_property": ["Our DFT code, r²SCAN+rVV10 single point with Bader charges (12 atoms, 144 k-points): 6 s on 16 vCPUs (AMD EPYC)."]}}